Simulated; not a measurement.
{"formula": "Y5MgZn4", "space_group": "P4/mmm", "property": "optical response and colour of a metal", "method": {"name": "r²SCAN", "program": "dft", "known_error": "In our tests on 21 metals, its reflectance near 633 nm missed the measured one by 4 percentage points in the median, but by 19 to 28 in copper, TiN and AuAl₂, and in an earlier test by 38 in VN."}, "notes": ["The spectrum is that of independent particles, without local fields or spin–orbit coupling. The free electrons' damping isn't calculated, but taken as 0.1 eV. The transitions between bands are smeared by 0.1 eV, and their lifetimes, which would smooth peaks and dips, are left out.", "A reflectance is a flat surface's at normal incidence, and the colour is that of its mirror reflection in daylight. They and ε are means over polarisations. The film is free-standing and has that mean ε, and the sunlight is AM1.5G. The sphere is far smaller than the wavelength, and a value for a range is a mean over photon energy. The dip is the lowest clear local minimum from 390 to 750 nm, and its place is only rough.", "The lowest plasmon is taken as the first energy at which ε₁ rises through zero with an ε₂ under 2, or under 5 if that zero is sharp. The strongest peak of energy loss can lie far higher. Over 8 eV ε₁ often grazes zero, so the plasmon can be many eV wide, and another zero could have counted. Its energy hasn't been tested against measurement."], "values": {"unscreened_plasma_energy_of_free_electrons_eV": 3.16, "least_unscreened_plasma_energy_over_polarisations_eV": 2.77, "polarisation_of_plasmon_and_onset": "across c", "lowest_plasmon_eV": 12.49, "interband_onset_eV": null, "reflectance_percent": {"450 nm": 50, "550 nm": 52, "633 nm": 51, "650 nm": 51}, "permittivity_at_633_nm": {"ε1": 0.74, "ε2": 17}, "dip_in_reflectance": {"wavelength_nm": 400, "reflectance_percent": 47}, "interband_ε2": {"0.5 eV": 37, "0.75 eV": 21, "1 eV": 24, "1.25 eV": 21, "1.5 eV": 22, "2 eV": 17, "3 eV": 11, "5 eV": 4.8}, "colour_CIELAB": {"L*": 77, "a*": -2, "b*": 2, "C*": 2}, "sunlight_absorbed_by_an_opaque_piece_percent": 46, "daylight_through_a_10_nm_film_percent": 26, "width_of_hyperbolic_range_eV": 0.0, "absorption_of_a_small_sphere_in_water_um2_per_um3": {"400 to 700 nm": 18, "700 to 1350 nm": 6.3}, "mean_interband_ε2_from_800_to_2500_nm": 23}, "structure": {"cell": {"a": 3.579, "c": 18.472}, "sites": [["Y", "1a", 0, 0, 0], ["Y", "2g", 0, 0, 0.1917], ["Y", "2g", 0, 0, 0.3818], ["Mg", "1d", 0.5, 0.5, 0.5], ["Zn", "2h", 0.5, 0.5, 0.0961], ["Zn", "2h", 0.5, 0.5, 0.2897]], "relaxed_in": "r²SCAN", "starting_structure": "a calculated one from the Alexandria database"}, "ground_state": {"method": "r²SCAN", "program": "dft", "energy_above_hull_meV_per_atom": 0, "magnetic_order": "none"}, "notes_on_the_results": {"notes": ["The free electrons' plasma energy is 3.16 eV (3.3 across c and 2.8 along c). The plasmon is given for light polarised across c, where the crystal conducts best. That polarisation's ε₁ first rises through zero at 0.87 eV, but with an ε₂ of 26 that is too damped to count as a plasmon. The lowest zero that is sharp, or has little loss, is the plasmon at 12.49 eV.", "Up to 8 eV, the mean ε₂ of the transitions between bands has a local peak of 5.8 at 6.4 eV. For light polarised across c, the ε₂ of the transitions between bands is already over 1 at 0.3 eV, the lowest energy that is looked at, so no onset is given. A clear window, in which it stays under 1 just above the plasmon, is looked for only where the plasmon lies under 5 eV.", "The absorption of a small sphere of it in water has no strong, clear peak between 0.5 and 5 eV, but rises to 102 μm² per μm³ by 5 eV. The sphere's plasmon needs ε₁ near −3.5 and a small ε₂.", "From 0.87 eV to 0.97 eV, ε₁ is negative for one polarisation and positive for another, and that is the widest of several such stretches. But to count as hyperbolic it has to be larger in size than ε₂ in both, and no such range is 0.05 eV wide. Within that stretch it comes nearest at 0.92 eV, where ε is 1.2 + 26i across c and −1.0 + 20i along c."]}, "run_times": {"this_property": ["r²SCAN single point with independent-particle optics (10 atoms, 288 k-points, 151 bands, k·p interpolation between the k-points): 1.9 min on 4 vCPUs (AMD EPYC)."]}}